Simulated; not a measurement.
{"formula": "MgSnO3", "space_group": "R-3", "property": "point defect", "of": {"defect": "interstitial Sn"}, "method": {"name": "DD-RSH-CAM supercell at one k-point, with the atoms held where r²SCAN left them after a search in PBEsol, and corrected for its size", "program": "VASP 6.6.1, with our DFT code for the band gap and the permittivities, and pydefect 0.10.1 for the correction", "known_error": "This sort of defect wasn't checked systematically, but donors' levels deeper than 0.1 eV were 0.4 eV from measured ones on average, and anion vacancies' 0.2 eV."}, "notes": ["Charges from +4 to 0 were calculated, in a supercell of 80 atoms whose images lie 10.5 Å apart. There, at one mean-value k-point, away from Γ, VASP relaxed 19 defect structures with PBEsol, and then, with r²SCAN, the best at each charge that the defect held. A relaxation stops, often at its first step in the second functional, once it is predicted to gain under 4 meV more in the first or 8 meV in the second, and that gain is counted. One that runs out of steps may have up to 50 meV left. The size correction (after Kumagai and Oba) uses a static permittivity of 9.7 to 10.4 by axis.", "In our tests on nine oxides of Zn, Cd or main-group metals, DD-RSH-CAM's gap was always wider than the measured one, by 0.7 eV on average. So this gap may be too wide, and levels may lie nearer one edge or both than is given.", "The remaining notes are on the crystal's structure and ground state.", "The gap in r²SCAN is typically 20 to 30% too narrow, by our tests."], "caution": "Some of these results are doubtful; see the notes after them.", "structure": {"cell": {"a": 5.265, "c": 14.102}, "sites": [["Mg", "6c", 0, 0, 0.1435], ["Sn", "6c", 0, 0, 0.3523], ["O", "18f", 0.0056, 0.3031, 0.2512]], "relaxed_in": "r²SCAN", "starting_structure": "a calculated one from the Materials Project"}, "values": {"host_band_gap_eV": 6.03, "stable_charges": null, "transition_levels": [{"charges": "+4/+3", "above_valence_band_eV": 4.65, "below_conduction_band_eV": 1.38}, {"charges": "+3/0", "above_valence_band_eV": null, "below_conduction_band_eV": null}]}, "ground_state": {"method": "r²SCAN", "program": "our DFT code", "energy_above_hull_meV_per_atom": 9, "magnetic_order": "none"}, "notes_on_the_results": {"notes": ["VASP then ran DD-RSH-CAM on five of the defect's structures and on the perfect cell, with the atoms held. Those are the states that were stable in r²SCAN or might become so, and the hybrid hasn't tested any other charge. The valence-band top is the perfect cell's highest level, moved by r²SCAN's step from its k-point to the true top, and the gap of 6.0 eV is DD-RSH-CAM's by our DFT code. These values leave out spin–orbit coupling, which hardly changes the ground state's gap. DD-RSH-CAM's share of exact exchange falls from 100% at short range to 28% at long range, which is the inverse of the crystal's electronic permittivity, and is half way between at 0.3 Å.", "The study in r²SCAN has these doubts. The closed shell at a charge of +2 came out unstable beside a stable open one, from whose structure it wasn't started. So a lower form or spin of it may have been missed, and its energy and levels aren't settled. The hybrid ran only on its structures, so a level beside a charge of +2 isn't settled here either.", "As the Fermi level rises through the gap, the defect's charge seems to go from +4 to +3, then 0. (+4/+3) lies 4.65 eV above the valence-band top and 1.38 eV below the conduction-band bottom. (+3/0) isn't settled, and came out 5.19 eV above the valence-band top and 0.83 eV below the conduction-band bottom. It takes more than one electron at once (negative U), and there the charge +2 lies 0.27 eV higher and +1 lies 0.51 eV higher. No negative state was found to be stable in the gap.", "Counting from the valence-band top, the study from r²SCAN's energies, in HSE06's gap of 4.5 eV, has (+4/+3) at 3.42 eV; (+3/0) at 4.16 eV. That puts (+4/+3) 1.09 eV and (+3/0) 0.35 eV below HSE06's conduction-band bottom. Not all of that study's levels are settled.", "At a charge of +3, with one unpaired electron and 33% of the atoms' spin on one Sn, it has 6 O at 2.07 to 2.31 Å, and one Mg atom has moved 3.1 Å away from it. At a charge of 0, it has 3 O at 2.09 to 2.13 Å and 1 Sn at 2.51 Å. At a charge of +4, it has 6 O at 2.02 to 2.22 Å, and one Mg atom has moved 3.1 Å away from it.", "At a charge of +2, DD-RSH-CAM leaves a force of 0.9 eV/Å, net of any in the perfect cell, on an atom of a localised state that misses being stable by 0.27 eV, so that state might gain up to some tenths of an eV by relaxing.", "No run was made at a negative charge, since the search stops where PBEsol shows no level of the defect's own for more electrons, so such a state isn't ruled out.", "Each charge's spin was chosen at a k-point that splits degenerate levels, and in PBEsol unless another came close there, so a higher one may be the true one. Only its likeliest places were calculated, so a lower one may have been missed. At a charge of +3 and +4 it has pushed one Mg so far that it may have taken that atom's site, and left that atom as the interstitial. The two may then cost less apart. Only the nearest neighbours are listed, so longer bonds may be left out."]}, "run_times": {"this_property": ["Our DFT code, r²SCAN DFPT permittivity and Born charges with their ground state (10 atoms, 98 k-points, further k-points of its own for the field's response): 9 s on 16 vCPUs (AMD EPYC).", "Our DFT code, RPA@r²SCAN dielectric matrix at one q-point with its ground state (10 atoms, 4 k-points, 1,013 empty bands, 150 eV screening cutoff): 3 s on 16 vCPUs (AMD EPYC).", "Our DFT code, DD-RSH-CAM single point (10 atoms, 4×4×4 k-mesh): 9 s on 16 vCPUs (AMD EPYC).", "Our DFT code, DD-RSH-CAM's screened stand-in single point with band energies (10 atoms, 4×4×4 k-mesh, bands at 2 k-points): 20 s on 16 vCPUs (Intel Xeon).", "Our DFT code, r²SCAN single point (10 atoms, 98 k-points): 7 s on 4 vCPUs (Intel Xeon Platinum 8259CL).", "Our DFT code, HSE06 single point with band energies (10 atoms, 4×4×4 k-mesh, bands at 2 k-points): 11 s on 16 vCPUs (AMD EPYC).", "Our DFT code, r²SCAN single point with band energies (10 atoms, 196 k-points, bands at 4 k-points): 7 s on 4 vCPUs (Intel Xeon Platinum 8488C).", "Our DFT code, r²SCAN DFPT Γ-point phonons, permittivity and Born charges with their ground state (10 atoms, 98 k-points, further k-points of its own for the field's response): 9 s on 16 vCPUs (AMD EPYC).", "pydefect, finite-size charge corrections, 23 runs: 2 to 3 s each on 4 vCPUs (AMD EPYC), summing to 53 s.", "Its runs, timed or not, include those on the perfect crystal, and the semilocal search for the defect's structures."]}}